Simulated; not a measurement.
{"material": "amorphous Si₆₁Y₃₉ oxynitride with 29% N", "nominal_atomic_percent": {"N": 17.74, "O": 43.44, "Si": 23.68, "Y": 15.14}, "how_its_cells_were_made": "The learned potential PET-MAD-S 1.6 cooled 6 melts of about 99 atoms (starting temperature 3400 to 4300 K) at 76 to 96 K/ps, with its pressure corrected to DFT's, to 45% of their starting temperature, and then to 300 K in a few ps. VASP, in r²SCAN+rVV10 without spin, then relaxed each glass's atoms and volume at 0 K. Springs kept the hot anions from pairing. So fast a quench leaves more disorder than a real glass has, and the composition may really crystallise or unmix.", "cell": "Number 6 of 6. One cell's values scatter about the glass's.", "atoms_in_the_cell": {"N": 18, "O": 42, "Si": 24, "Y": 14}, "structure": {"method": "A learned potential's quench, last relaxed in r²SCAN+rVV10 by our DFT code.", "cubic_cell_side_angstrom": 10.719, "positions_angstrom": {"N": [[1.36, 8.23, 10.0], [5.48, 0.1, 3.52], [0.91, 2.56, 7.71], [3.46, 1.57, 8.64], [9.02, 3.31, 8.54], [2.47, 10.11, 3.04], [8.47, 10.25, 5.73], [9.29, 2.24, 6.05], [7.33, 10.15, 8.31], [4.23, 1.93, 5.65], [9.03, 8.06, 8.53], [5.82, 6.03, 10.34], [0.93, 1.56, 2.15], [3.19, 4.32, 10.32], [3.52, 6.72, 8.94], [9.35, 2.48, 0.65], [1.01, 5.44, 9.14], [6.82, 3.65, 10.05]], "O": [[7.0, 5.03, 1.71], [5.03, 4.45, 8.24], [8.73, 5.89, 10.41], [5.89, 1.75, 7.83], [2.34, 6.93, 3.54], [9.88, 7.11, 3.64], [1.42, 10.61, 8.6], [6.83, 8.27, 6.87], [0.77, 4.0, 1.01], [7.27, 6.78, 3.85], [9.11, 10.07, 10.56], [9.0, 1.46, 3.6], [9.16, 4.73, 3.73], [3.83, 6.24, 5.65], [6.38, 2.12, 1.88], [1.61, 6.19, 1.07], [7.67, 1.29, 9.94], [0.19, 9.22, 4.46], [2.21, 10.37, 0.49], [1.16, 1.94, 10.22], [6.89, 1.76, 5.09], [8.6, 6.26, 5.92], [1.28, 0.4, 5.49], [8.57, 9.44, 2.87], [5.65, 10.4, 6.13], [3.82, 1.36, 1.59], [2.63, 8.78, 5.38], [7.58, 7.63, 1.07], [0.16, 4.85, 6.64], [7.19, 5.51, 7.89], [3.75, 9.44, 9.33], [1.02, 7.6, 7.44], [6.02, 8.33, 9.35], [2.78, 4.42, 7.44], [0.12, 8.58, 1.86], [1.67, 3.9, 4.14], [4.84, 7.88, 4.09], [4.81, 4.02, 3.06], [9.74, 0.66, 8.23], [6.0, 10.5, 0.98], [6.21, 4.4, 5.37], [4.44, 7.92, 0.82]], "Si": [[8.57, 0.12, 9.25], [8.46, 1.1, 5.11], [3.59, 4.97, 8.8], [4.77, 7.42, 10.02], [1.69, 4.96, 0.01], [4.37, 1.85, 7.31], [8.71, 6.18, 4.33], [1.17, 4.29, 7.7], [1.78, 1.54, 8.79], [9.97, 8.71, 3.21], [0.3, 2.42, 0.82], [5.33, 0.85, 2.06], [3.38, 7.48, 4.69], [8.32, 2.89, 10.06], [1.77, 7.09, 8.79], [7.11, 9.9, 6.59], [1.77, 9.89, 4.52], [6.33, 4.94, 9.15], [9.93, 2.24, 7.62], [2.3, 0.58, 1.88], [5.42, 0.85, 4.99], [7.36, 6.11, 0.57], [2.2, 9.66, 9.72], [7.4, 8.41, 8.46]], "Y": [[3.75, 4.12, 4.87], [7.07, 3.72, 3.42], [5.06, 3.93, 0.94], [0.42, 2.17, 4.41], [6.27, 8.58, 2.6], [10.62, 9.4, 6.94], [0.73, 5.43, 3.01], [5.39, 0.12, 9.51], [7.21, 3.28, 6.95], [9.41, 5.84, 7.97], [8.33, 0.66, 1.59], [6.12, 6.53, 5.71], [9.74, 7.94, 0.01], [2.36, 8.22, 1.6]]}}, "density": {"method": "The volume that VASP's r²SCAN+rVV10 gave after the learned potential's quench.", "known_error": "It was 4% from the measured density (root mean square) in 45 oxide glasses and dense films.", "g_per_cm3": 3.83}, "thermal_conductivity": {"method": "Calculated by the harmonic theory of Allen and Feldman, in r²SCAN+rVV10 without spin, by our plane-wave PAW DFT code. That relaxed the cell's atoms again at its volume, to 0.003 eV/Å, and found its force constants by perturbation theory, at 500 eV and Γ. They were interpolated to 4×4×4 wavevectors, with the long-ranged forces of the Born charges. A mode's diffusivity sums its couplings to the others by the heat flux, and we gave that sum's delta function a Gaussian's standard deviation of 1.4 meV, which is four spacings of the lower half of the modes. The modes have Bose–Einstein statistics, and the structure is frozen at every temperature. Anharmonicity, the long free paths of sound waves, any electrons' heat and a film's interfaces are left out.", "known_error": "It usually reads low, and it failed its check on films. For about 55 bulk oxide glasses at room temperature, it gave a median 0.8 of the measured value, and 0.65 to 1.1 for eight in ten. About a quarter of those were measured as diffusivities, which we multiplied by our own heat capacities. For 19 oxide and nitride films the median was 0.8 too, but that range was 0.5 to 1.6, and it predicted the changes between one laboratory's films no better than assuming none. In–Zn and In–Ga–Zn oxides read 0.45 to 0.75, and no oxide of Hf or Zr could be checked. Other temperatures are nearly unchecked, and the cold values can be much lower still, as Si₃N₄'s was at 100 K.", "at_300_k_w_per_m_k": 0.832, "along_x_y_and_z_at_300_k_w_per_m_k": [0.921, 0.861, 0.715], "by_temperature_w_per_m_k": {"100 K": 0.41, "150 K": 0.573, "200 K": 0.688, "250 K": 0.771, "300 K": 0.832, "400 K": 0.914, "500 K": 0.964, "600 K": 0.996}}, "dielectric_response": {"method": "Perturbation theory in r²SCAN+rVV10 by our DFT code, on a shifted 2×2×2 mesh, with the ions' part from the harmonic modes at Γ. One soft mode can dominate that part in a cell.", "known_error": "These weren't themselves checked against measurements. In 356 oxide cells both constants were a median 2% above those of a method in VASP, whose static constant erred by about 25% against measured oxides. That one was 1.6 to 1.8 times too high for five of nine films with much La or Zr, and only 0.4 to 0.6 of the four highest measured constants, those of Nb₂O₅, SrTa₂O₆, LaLuO₃ and a bismuth borate.", "electronic_dielectric_constant": 3.52, "static_dielectric_constant": 11.1, "mean_born_charges_e": {"N": -2.32, "O": -2.06, "Si": 3.17, "Y": 3.72}}, "run_times": ["r²SCAN+rVV10 relaxation, perturbation theory with a field and Allen–Feldman sums in our DFT code (98 atoms): 396 s on 16 vCPUs (AMD EPYC)."]}